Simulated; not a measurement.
{"film": "amorphous InGaZnO₄ of low density (5.53 g/cm³)", "defect": "a proton", "series": "Protons in whole cells of amorphous In–Ga–Zn oxides, from film to film", "method": "Plane-wave PAW DFT in our DFT code, at the one k-point (¼, ¼, ¼) and at the film's own fixed lattice. r²SCAN found the structures, with the middle of a smooth cutoff at 330 eV in the searches and then at 540 eV. HSE06, DD-PBE0 and HISS are single points at those structures, at 510 eV. DD-PBE0 has 1/ε∞ = 0.292 of exact exchange, by the film's calculated ε∞, and HISS is a double range-separated hybrid. An even number of electrons was relaxed without spin, and then tested for a lower magnetic state in r²SCAN, but not in the hybrids. \"HSE06, relaxed\" has each structure converged again in HSE06. The search alone was at the k-point (½, ½, ½). A site is named by the metals about its O in the perfect film. The proton was relaxed from three starts on every O, and from more on the lower ones, with no anneal of the film. The hydride was relaxed in holes throughout the cell, and again about the lowest. A minimum or a hop wasn't kept if its atoms that move over 0.5 Å are 20 or more, and form a chain across the cell, and so join their own images. A glass can relax for good when it's disturbed. So at low or limiting minima the defect was undone and the film relaxed, and any gain of over 0.05 eV was added back there, and at each minimum that is nearer to that film than to the first. That test can miss a gain, so a low site may still owe some of its depth to one. It can also find a gain that a form hadn't taken, which puts that form too high. At −1, H was also searched throughout the cell as a hydroxyl beside two electrons that metals trap, mostly by drawing two metals together as the O between them made way. That search was at (¼, ¼, ¼), and passed over any form whose undoing left the glass itself lower. Each such form has its own correction for images. It had no hops, so how fast it arises is unknown. The table's energies are r²SCAN single points at 540 eV on the search's structures. An O's lowest minimum may also be one that the search for hops came upon, and the low sites were searched hardest. The cell's lowest were relaxed again at 540 eV. A linear fit of ours, of the hybrids' energies to interatomic distances, then picked any further minima of charge +1 that a hybrid might put under the lowest, and up to three of those were converged too. One was passed over if it lay in another relaxed film, or if its own or a neighbour's undoing showed a gain in r²SCAN, or by that fit one of over half its depth in a hybrid. No value is the fit's. A formation energy has the Fermi level at the same method's conduction edge, with the atoms at rest, counts O from ½O₂ and H from ½H₂, and has Kumagai and Oba's correction for a charge's images, as the mean over the cell's converged structures at that charge. The level is the Fermi level at which the lowest forms that were found at the two charges tie, wherever they lie in the cell. It's counted from that edge, so one in the gap is negative. Lengths, charges and harmonic wavenumbers are r²SCAN's. In, Ga and Zn count as bonded to O within 2.65, 2.35 and 2.5 Å, and to H within 2.45, 2.2 and 2.25. A bond to O is broken or made if it passes that by 0.15 Å on both sides.", "film's_making": "The film is modelled by 8 cubic, periodic and stoichiometric cells of 168 atoms, with no surface and no hydrogen of their own. A learned potential cooled each from a melt, at 10 K/ps from 1,900 to 700 K, in a swollen box that it then released, which left it less dense, with wider voids. r²SCAN relaxed the cells to zero pressure, though a cube keeps a shear stress of about 1 GPa, and aged them: it put a vacancy (neutral, and +2) or a proton at each O, or a hydride beside each metal atom, relaxed, undid that and relaxed again, and kept any form that was over 0.04 eV lower with no O–O or metal–metal bond. A wider search can still find lower ones. A sputtered or ALD film isn't made so, and its structure may differ.", "known_errors": "In six cells of different compositions, r²SCAN's search for the proton went on with more starts at every O and about 70% more hops, which lowered the lowest site in one, by 0.06 eV. An anneal by a learned potential, of 32 ps at up to 900 K, then led to a deeper site in two, by 0.12 and 0.18 eV (9 and 15% of the long-range barrier), or in all six, by up to 0.5, if changes that span the cell count. None of those cells was of lowered density. Some of a site's depth in a hybrid may be a gain of the film's that r²SCAN lacks. The remaining tests were of defects at single sites in such films. Forms in five compositions were relaxed again in cells eight times as large, in r²SCAN at the lower cutoff and with no new search. Some bare vacancies then gave their electrons to the band, and fell by 0.4 to 1.5 eV (30% of r²SCAN's gap or more), so the small cell can hold forms that a film wouldn't. They were all three neutral ones whose filled level lay within 0.3 eV of the conduction edge, three of 13 from there to 0.7, and seven of nine at +1 within 0.6, but none of 13 deeper forms. With electrons kept at the defect, 39 levels moved by 0.05 eV (root mean square; 4% of that gap), and 81 formation energies by 0.06, but 20 others, in which more than five atoms move over 0.5 Å, by 0.18 (15%). At the same structures, 16 r²SCAN levels differed in VASP by 0.04 eV, and 40 formation energies by 0.07 (root mean squares; 3 and 5% of the gap). From each method's conduction edge, 29 levels lay on average 0.57 eV higher in r²SCAN than in the RPA with G₀W₀'s edge, and 0.40 higher in HSE06 (19 and 14% of G₀W₀'s gap). DD-PBE0's and HISS's differed from the RPA's by 2 and 5% of it (root mean squares), though their gaps are 17% wider. Those tests were made before the hydroxyl was searched at −1. With about twice the starts its energy stayed within 0.05 eV at 17 of 24 sites, fell at six, by up to 0.3 eV (about 25% of r²SCAN's gap), and rose at one, by 0.4. A site then also starts from the whole cell's other minima, which lowered about one in eight, by a median of 0.3 eV and up to 1.2. Others may be missed by as much. In cells eight times as large, 20 forms with two electrons trapped beside one H were relaxed again too. Five of the nine whose filled level lay over r²SCAN's conduction edge or within 0.3 eV of it gave them to the band, but none of 11 deeper ones. With their electrons kept, their levels moved by 0.05 eV (root mean square; 3% of r²SCAN's gap). With the hydroxyl, 13 r²SCAN levels differed in VASP by 0.02 eV (2% of the gap), and 11 lay on average 0.57 eV over the RPA's, HSE06's 0.36 over, DD-PBE0's 0.04 under and HISS's 0.06 over (19, 12, 1 and 2% of G₀W₀'s gap). The correction for images puts its whole charge at the H, which by a model of two point charges lowers its level by about 0.02 eV.", "lab_check": "We found no measured thermodynamic level or formation energy of this defect in an amorphous film, so those and their trends with composition are unchecked. r²SCAN and HSE06 make H a shallow donor in crystalline ZnO, In₂O₃ and β-Ga₂O₃, as H or muonium is observed to be, while DD-PBE0 and HISS put its (+1/−1) level 0.3 eV under β-Ga₂O₃'s conduction edge. In dense amorphous InGaZnO₄ each method makes the lowest H⁺ stabler than the lowest H⁻ up to the conduction edge, in all eight cells, and in HSE06 no neutral atom was stable at any of 58 sites, as measured carriers and muons imply. A hydroxyl beside two trapped electrons, which was searched after that check, is stabler than the cell's lowest H⁺ at the edge in one of them in DD-PBE0 and HISS, and in none in r²SCAN or HSE06. With no bar set, H⁻'s filled level there (at the 50 or so sites where it stood out from the valence band) was on average 27% shallower in HSE06 than a measured state that grows with H but may be OH's, and 3 to 6% deeper in HISS and DD-PBE0. Five of hydrogen's harmonic wavenumbers in crystalline ZnO and In₂O₃ were 5.3% from measured ones in r²SCAN (root mean square, with the stretches' anharmonicity taken out), which just misses our bar of 5%. HSE06's gap of amorphous InGaZnO₄ is 21% under measured ones, and DD-PBE0's and HISS's are 8 to 9% over.", "cell": {"name": "cell 7", "atoms": "In24 Ga24 Zn24 O96", "side_Å": 13.14, "film's_density_g/cm³": 5.53, "defects_per_cm³": "4e+20"}, "table_in_r²SCAN": {"columns": "the O and its metals; and at its lowest minimum, H's distances to that O and to the next in Å, the furthest move of an atom of the film in Å, and the energy. Energies are in eV, over the table's lowest.", "rows": ["72 In2Zn2 0.985 1.86 0.5 1.30", "73 In2Zn2 0.974 2.11 0.9 0.50", "74 In2Zn 0.984 1.94 0.8 0.19", "75 InZn3 0.983 2.18 0.6 1.05", "76 In2GaZn 0.981 2.06 2.1 0.50", "77 Ga3 0.978 2.23 0.9 0.89", "78 InGaZn 0.968 2.29 0.3 0.23", "79 InGa2 0.993 1.99 0.5 1.39", "80 Ga3Zn 0.966 2.20 0.4 0.67", "81 InGa3 1.023 1.60 0.5 0.96", "82 In2GaZn 1.058 1.45 1.0 0.49", "83 In3Zn 1.008 1.58 0.8 0.67", "84 In3 0.978 2.18 0.6 0.09", "85 In2Zn 0.975 2.29 0.6 0.67", "86 Ga3 0.973 2.44 0.5 0.84", "87 In2Ga 1.005 1.89 0.4 0.75", "88 InGa2 0.981 2.10 0.4 1.01", "89 InGaZn 0.968 2.69 0.2 0.28", "90 InGa3 0.983 1.75 0.7 0.69", "91 In2GaZn 0.975 1.99 1.0 0.53", "92 In2GaZn 0.980 1.82 0.5 0.98", "93 Ga2Zn 0.971 2.33 0.5 0.43", "94 InGaZn2 0.985 1.89 1.0 0.21", "95 InGaZn 0.985 1.87 0.6 0.93", "96 InGaZn 0.977 1.89 0.7 0.37", "97 GaZn2 0.985 1.92 0.9 0.61", "98 InGaZn 1.038 1.54 0.4 0.69", "99 In2GaZn 0.970 2.49 0.6 1.14", "100 InGa2 0.977 2.19 1.0 1.01", "101 InGaZn 0.974 2.51 0.3 0.98", "102 GaZn3 0.996 1.73 1.0 0.42", "103 InGaZn 0.970 2.78 0.7 0.58", "104 InZn3 1.030 1.50 1.3 0.82", "105 In2Zn 0.991 1.93 0.7 0.86", "106 In3Zn 0.982 2.03 0.6 1.19", "107 In2GaZn 0.983 1.87 0.7 0.82", "108 Ga2Zn 0.982 2.06 1.7 0.83", "109 Ga3 0.986 2.17 0.3 1.22", "110 InGaZn 0.985 2.08 0.8 1.00", "111 In2Zn2 0.996 1.73 0.7 0.88", "112 In2GaZn 0.996 1.77 0.7 0.76", "113 Ga2 1.019 1.62 0.6 0.16", "114 InGa2 0.990 1.77 0.8 0.31", "115 In2Zn2 0.976 2.36 0.6 0.69", "116 In2GaZn 0.988 1.93 0.9 0.86", "117 In2GaZn 0.998 1.79 0.8 1.18", "118 InGaZn2 0.980 2.06 0.7 0.69", "119 In2Ga 0.992 1.74 0.4 0.99", "120 In2Ga2 1.050 1.52 0.8 1.32", "121 Ga2Zn 1.025 1.62 0.4 0.74", "122 In4 0.996 1.73 1.6 0.92", "123 In3Zn 0.987 1.84 0.6 0.80", "124 In3Ga 0.982 2.18 1.0 1.05", "125 InGa2 0.972 2.42 0.9 0.75", "126 In2Zn2 0.989 1.72 1.2 0.49", "127 InGaZn 1.010 1.62 0.7 0.76", "128 InGaZn 0.972 2.43 1.2 0.54", "129 In3Zn 0.975 2.46 0.9 0.77", "130 In3 0.971 2.04 0.7 0.81", "131 In2Zn 0.970 2.41 0.7 0.51", "132 In2Ga 0.973 2.58 0.7 0.99", "133 InGa2 1.014 1.62 1.1 1.17", "134 In2Zn 0.972 2.49 0.9 0.62", "135 In2Ga 0.987 1.84 0.6 0.40", "136 InGaZn 0.966 2.36 0.7 0.87", "137 In2Ga 1.012 1.60 0.3 1.15", "138 In2GaZn 0.975 2.16 0.9 1.29", "139 InGaZn 0.968 2.45 0.5 0.84", "140 InGaZn2 0.989 1.81 1.1 1.00", "141 In3 0.995 1.71 0.9 0.55", "142 In2Zn2 0.970 2.44 0.9 0.70", "143 In2GaZn 0.971 2.33 0.7 0.66", "144 InGaZn2 1.022 1.62 1.3 0.91", "145 In3 0.972 2.37 0.8 0.46", "146 GaZn2 0.982 1.75 1.2 0.25", "147 GaZn2 0.993 1.71 1.2 0.39", "148 Ga3Zn 1.016 1.53 0.9 0.58", "149 In2Zn 0.989 1.68 1.1 0.49", "150 In2Zn2 0.974 2.00 0.7 0.24", "151 In2Ga 0.975 2.31 0.8 0.00", "152 InGaZn2 0.972 2.26 1.5 0.81", "153 InGaZn 0.987 2.05 0.7 0.70", "154 GaZn2 1.002 1.73 0.7 0.11", "155 InZn3 0.990 1.75 0.6 0.80", "156 In2Zn2 1.014 1.58 0.9 1.31", "158 GaZn2 0.967 2.67 0.7 0.65", "159 Ga4 0.972 2.20 0.6 1.40", "160 GaZn2 0.981 2.36 0.6 0.92", "161 Ga2Zn 1.032 1.53 0.6 1.17", "162 In2GaZn 1.066 1.41 0.5 0.77", "163 GaZn3 0.986 2.05 0.6 1.40", "164 GaZn2 0.969 2.62 0.3 1.07", "165 Ga2Zn 0.975 2.14 0.6 0.62", "166 InGaZn 0.973 2.57 0.3 0.72", "167 Ga3 0.996 1.71 1.1 0.94"], "mean_eV": 0.76, "standard_deviation_eV": 0.32, "mean_by_metals_eV": {"In3": "0.48 at 4 sites", "In2Zn": "0.56 at 6 sites", "GaZn2": "0.57 at 7 sites", "InGaZn": "0.68 at 14 sites", "In2Ga": "0.71 at 6 sites", "InGaZn2": "0.72 at 5 sites", "Ga2Zn": "0.76 at 5 sites", "In2Zn2": "0.76 at 8 sites", "In2GaZn": "0.83 at 12 sites", "In3Zn": "0.86 at 4 sites", "InZn3": "0.89 at 3 sites", "InGa2": "0.94 at 6 sites", "Ga3": "0.97 at 4 sites"}}, "O_on_which_no_minimum_was_kept": {"Ga2Zn": 1}, "cell's_gap_eV": {"r²SCAN": 1.52, "HSE06": 2.67, "DD-PBE0": 3.78, "HISS": 3.57, "HSE06, relaxed": 2.71}, "lowest_at_charge_+1": [{"site": "O 151 (In2Ga)", "its_metals_in_the_perfect_film_(and_how_many_O_each_has)": "Ga at 1.89 Å (4 O), In at 2.16 Å (5 O), In at 2.16 Å (5 O)", "hydrogen_is": "a hydroxyl", "hydrogen": [{"nearest_O_Å": 0.975, "next_O_Å": 2.31, "between_those_O_Å": 3.24, "nearest_O's_metals": "Ga at 1.93 Å (4 O), In at 2.27 Å (6 O)", "Bader_charge_e": 0.61}], "H's_wavenumbers_cm⁻¹": [3586, 955, 740], "film's_change": {"furthest_move": "Zn by 0.79 Å", "move_over_0.5_Å": "2 Zn and 2 O", "bonds_broken": "1 In–O, 1 Ga–O and 2 Zn–O", "bonds_made": "1 In–O and 2 Zn–O"}, "atoms_within_3.5_Å_xyz": "H 0.00 0.00 0.00; O 0.96 -0.03 0.14; O -2.18 -0.65 -0.38; Ga 1.89 1.60 -0.30; In 1.50 -0.72 2.23; O 0.89 2.34 -1.62; O -0.30 -2.97 -0.21; O 0.47 1.01 2.89; Ga -1.85 -2.32 -0.93; In 1.51 -2.55 -1.06; Zn 0.70 1.11 -3.16; O 0.40 -2.42 2.46", "formation_energy_eV": {"r²SCAN": -1.13, "HSE06": -0.98, "DD-PBE0": -0.55, "HISS": -0.8, "HSE06, relaxed": -0.94}}, {"site": "O 84 (In3)", "its_metals_in_the_perfect_film_(and_how_many_O_each_has)": "In at 2.11 Å (6 O), In at 2.11 Å (5 O), In at 2.13 Å (6 O)", "hydrogen_is": "a hydroxyl", "hydrogen": [{"nearest_O_Å": 0.978, "next_O_Å": 2.18, "between_those_O_Å": 3.12, "nearest_O's_metals": "In at 2.28 Å (5 O), In at 2.30 Å (6 O), In at 2.38 Å (6 O)", "Bader_charge_e": 0.6}], "H's_wavenumbers_cm⁻¹": [3542, 919, 877], "film's_change": {"furthest_move": "O by 0.55 Å", "move_over_0.5_Å": "1 O", "bonds_broken": "1 Ga–O"}, "atoms_within_3.5_Å_xyz": "H 0.00 0.00 0.00; O -0.43 0.65 -0.59; O 0.26 -1.66 1.39; O 2.17 0.95 0.97; In -2.53 0.74 0.30; In -0.92 -0.62 -2.44; O -0.65 -2.31 -1.21; In 1.09 2.45 -0.24; O -1.65 0.58 2.17; Ga 0.33 -3.06 0.13; In 1.38 -0.62 2.82; In -1.49 -1.48 2.58; O 2.08 1.77 -1.96; O -3.01 0.12 -1.71", "formation_energy_eV": {"r²SCAN": -1.03, "HSE06": -0.89, "DD-PBE0": -0.45, "HISS": -0.64, "HSE06, relaxed": -0.84}}], "lowest_H⁻_at_charge_−1,_from_151_starts": [{"hydrogen_is": "H on metal", "hydrogen": [{"nearest_O_Å": 2.744, "its_metals": "Zn at 1.65 Å (3 O), In at 1.85 Å (4 O)", "Bader_charge_e": -0.43}], "H's_wavenumbers_cm⁻¹": [1726, 838, 534], "film's_change": {"furthest_move": "Zn by 0.87 Å", "move_over_0.5_Å": "2 Zn and 2 O", "bonds_broken": "1 Ga–O and 2 Zn–O", "bonds_made": "1 In–O and 2 Zn–O"}, "atoms_within_3.5_Å_xyz": "H 0.00 0.00 0.00; Zn 0.99 1.32 0.00; In -0.89 -1.11 -1.19; O 0.21 2.17 1.67; O -1.42 -0.46 2.46; O 0.23 -0.52 -2.82; O -0.23 -2.87 -0.26; O 2.81 0.82 0.04; O -2.02 2.05 -0.70; O 2.14 -1.63 1.30; O -2.86 -0.74 -0.55; Ga -0.18 0.89 2.95; O 0.78 2.75 -1.35; Ga 1.47 -3.01 0.28; Zn -1.67 2.80 1.08", "formation_energy_eV": {"r²SCAN": 0.27, "HSE06": 0.09, "DD-PBE0": -0.38, "HISS": -0.34, "HSE06, relaxed": 0.07}}, {"hydrogen_is": "H on metal", "hydrogen": [{"nearest_O_Å": 2.541, "its_metals": "Zn at 1.73 Å (4 O), In at 1.95 Å (5 O)", "Bader_charge_e": -0.45}], "H's_wavenumbers_cm⁻¹": [1254, 1079, 671], "film's_change": {"furthest_move": "O by 0.79 Å", "move_over_0.5_Å": "3 O and 1 Zn", "bonds_broken": "1 Ga–O and 1 Zn–O", "bonds_made": "3 In–O and 1 Zn–O"}, "atoms_within_3.5_Å_xyz": "H 0.00 0.00 0.00; Zn 1.09 -0.34 -1.30; In 0.59 -0.89 1.64; O 2.44 -0.33 0.64; Zn -0.96 1.78 -1.63; O -0.49 0.17 -2.61; O -0.50 -2.59 0.47; O -0.76 0.46 2.76; O -2.85 -0.16 0.59; O -0.12 2.94 -0.34; Zn -2.41 -1.94 0.11; O 0.66 -2.20 -2.09; O 2.42 1.03 -1.82; Ga -2.39 0.81 2.04; Zn -1.22 -1.67 -2.78", "formation_energy_eV": {"r²SCAN": 0.69, "HSE06": 0.57, "DD-PBE0": 0.11, "HISS": 0.21, "HSE06, relaxed": 0.55}}], "level_(+1/−1)_with_H⁻_alone_at_−1,_from_the_conduction_edge_eV": {"r²SCAN": 0.7, "HSE06": 0.54, "DD-PBE0": 0.09, "HISS": 0.23, "HSE06, relaxed": 0.51}, "methods_agree_on_its_sign": true, "lowest_hydroxyls_beside_two_trapped_electrons_at_charge_−1,_from_380_starts": [{"hydrogen_is": "a hydroxyl", "hydrogen": [{"nearest_O_Å": 1.017, "next_O_Å": 1.55, "between_those_O_Å": 2.55, "nearest_O's_metals": "Zn at 2.06 Å (4 O), In at 2.14 Å (6 O), In at 2.25 Å (6 O)", "Bader_charge_e": 0.63}], "trapped_electrons": {"of_the_highest_filled_level": "In with 2 O has 36% (and gains 1.00 e)"}, "H's_wavenumbers_cm⁻¹": [2697, 1266, 1042], "film's_change": {"furthest_move": "In by 3.13 Å", "move_over_0.5_Å": "2 In, 2 Zn, 2 O and 1 Ga", "bonds_broken": "6 In–O, 1 Ga–O and 3 Zn–O", "bonds_made": "5 In–O, 1 Ga–O and 3 Zn–O"}, "atoms_within_3.5_Å_xyz": "H 0.00 0.00 0.00; O -0.27 -0.70 0.69; O 0.73 0.85 -1.07; In 0.74 -2.41 -0.10; In 0.89 -0.07 2.51; In 1.09 2.44 0.08; O 0.14 1.89 1.89; Zn -2.08 -0.48 1.66; Ga 1.06 -0.16 -2.54; In -1.82 -0.72 -2.01; O 0.10 -1.82 -2.15; O 2.57 -1.54 -0.27; O -2.70 1.21 1.06; O 2.69 0.79 1.65", "formation_energy_eV": {"r²SCAN": -0.28, "HSE06": -0.51, "DD-PBE0": -0.91, "HISS": -0.69, "HSE06, relaxed": -0.56}, "notes": ["The film doesn't go back once this form is undone, but in r²SCAN stays 0.69 eV over where it began, which could hide a gain of its own."]}, {"hydrogen_is": "a hydroxyl", "hydrogen": [{"nearest_O_Å": 1.038, "next_O_Å": 1.44, "between_those_O_Å": 2.48, "nearest_O's_metals": "Ga at 1.92 Å (4 O), Zn at 2.13 Å (4 O), In at 2.39 Å (3 O)", "Bader_charge_e": 0.62}], "trapped_electrons": {"of_the_highest_filled_level": "In with 3 O has 27% (and gains 0.75 e), Zn with 3 O has 17% (and gains 0.30 e)", "closest_of_those_metals": "In–Zn at 2.57 Å, against 4.45 in the perfect film"}, "H's_wavenumbers_cm⁻¹": [2322, 1284, 1202], "film's_change": {"furthest_move": "In by 1.21 Å", "move_over_0.5_Å": "1 In, 2 Zn and 3 O", "bonds_broken": "1 In–O, 1 Ga–O and 2 Zn–O", "bonds_made": "1 In–O and 2 Zn–O"}, "atoms_within_3.5_Å_xyz": "H 0.00 0.00 0.00; O 0.81 0.65 0.04; O -1.16 -0.85 -0.06; Ga 0.52 1.96 -1.33; In 0.38 0.78 2.38; Zn 2.27 -0.12 -1.31; In -0.25 -2.52 -0.96; In -2.19 0.01 -1.75; O -0.60 1.13 -2.51; O 1.42 -1.70 -2.00; O -1.76 0.74 2.32; O 0.77 -1.32 2.66; In -2.77 -0.88 1.38; O -1.32 -1.60 -2.70; O 2.15 1.67 -2.07", "formation_energy_eV": {"r²SCAN": 0.05, "HSE06": -0.2, "DD-PBE0": -0.62, "HISS": -0.45, "HSE06, relaxed": -0.23}}], "that_level_with_the_lower_of_H⁻_and_a_hydroxyl_beside_two_trapped_electrons_eV": {"r²SCAN": 0.43, "HSE06": 0.24, "DD-PBE0": -0.18, "HISS": 0.05, "HSE06, relaxed": 0.19}, "methods_agree_on_that_one's_sign": false, "notes": ["The defect was undone at 67 minima of charge +1, and the film gained under 0.05 eV at each."], "run_times": ["rough r²SCAN relaxations of a search, in our DFT code, 55 runs (168 to 169 atoms): 57 to 659 s each on 8 vCPUs (AMD EPYC, Intel Xeon).", "r²SCAN single points at the search's sites, with the search for lower states, in our DFT code, 4 runs (169 atoms): 98 to 128 s each on one H200.", "r²SCAN single points at the search's sites, with the search for lower states, in our DFT code (169 atoms): 12 s on one H100.", "rough r²SCAN relaxations of a search, in our DFT code, 18 runs (169 atoms): 29 to 70 s each on one H200.", "rough r²SCAN relaxations of a search, in our DFT code (169 atoms): 45 s on one H100.", "r²SCAN relaxation and single point, in our DFT code, 9 runs (169 atoms): 12 to 21 s each on one H200.", "single points in HSE06, DD-PBE0, HISS, with the search for lower states, in our DFT code, 20 runs (168 to 169 atoms): 40 to 70 s each on one H200.", "HSE06 relaxation and single point, in our DFT code, 4 runs (169 atoms): 21 to 42 s each on one H100.", "HSE06 relaxation and single point, in our DFT code, 8 runs (168 to 169 atoms): 22 to 30 s each on one H200.", "r²SCAN relaxation and single point, in our DFT code, 5 runs (168 to 169 atoms): 152 to 425 s each on 8 vCPUs (AMD EPYC, Intel Xeon).", "single points in r²SCAN, HSE06, DD-PBE0, HISS, with the search for lower states, in our DFT code (168 atoms): 142 s on one H200.", "single points in HSE06, with the search for lower states, in our DFT code (168 atoms): 36 s on one H200.", "the whole cell's rough r²SCAN force constants, by finite differences, in our DFT code, 18 runs (169 atoms): 120 to 170 s each on one H200.", "single points in HSE06, DD-PBE0, HISS, with the search for lower states, in our DFT code, 9 runs (169 atoms): 42 to 51 s each on one H100.", "r²SCAN saddle search and single point, in our DFT code, 12 runs (169 atoms): 13 to 19 s each on one H200.", "HSE06 saddle search and single point, in our DFT code, 12 runs (169 atoms): 28 to 66 s each on one H200.", "the whole cell's rough r²SCAN force constants, by finite differences, in our DFT code, 6 runs (169 atoms): 145 to 161 s each on one H100.", "the molecule H₂ in each method, in our DFT code (2 atoms): 53 s on one H200.", "r²SCAN saddle search and single point, in our DFT code, 5 runs (169 atoms): 213 to 840 s each on 8 vCPUs (AMD EPYC, Intel Xeon).", "HSE06 saddle search and single point, in our DFT code, 5 runs (169 atoms): 32 to 47 s each on one H100.", "r²SCAN force constants by finite differences, in our DFT code, 2 runs (169 atoms): 20 s each on one H100.", "r²SCAN force constants by finite differences, in our DFT code, 7 runs (169 atoms): 11 to 23 s each on one H200.", "rough r²SCAN relaxations of a search, in our DFT code, 101 runs (168 to 169 atoms): 175 to 4,075 s each on 4 vCPUs (AMD EPYC, Intel Xeon).", "r²SCAN force constants by finite differences, in our DFT code, 2 runs (169 atoms): 468 to 780 s each on 8 vCPUs (AMD EPYC, Intel Xeon)."]}